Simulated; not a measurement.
{"formula": "BaSb2S4", "space_group": "P2_1/c", "property": "relaxed structure and formation energy", "method": {"name": "r²SCAN+rVV10", "program": "dft", "known_error": "On compounds with a large volume per atom in our tests, it missed measured formation enthalpies by 0.06 eV per atom and volumes by 1.7% on average. Its competing phases and elements may have used any of our builds. Put on one zero, their energies agreed within 0.13 meV per atom in nine of ten, but about one magnetic run in fifty ended in another state."}, "notes": ["The values with spin–orbit coupling rest on a further run, with no atom moved. All the others leave it out.", "The hull is built from a list of measured and predicted phases of these elements, in the same method. Most of those were relaxed by a learned potential and then loosely by DFT, which in a few left the potential's cell as it was.", "A label such as Ba1 counts that element's sites, in the structure's order.", "The formation energy is relative to bcc Ba, rhombohedral Sb and orthorhombic S₈.", "Our list of phases has no other structure of this formula, so none was compared.", "The gap in r²SCAN+rVV10 is typically 20 to 30% too narrow, by our tests."], "values": {"formation_energy_eV_per_atom": -1.015, "energy_above_hull_meV_per_atom": 0, "cohesive_energy_eV_per_atom": 3.89, "band_gap_eV": 1.73, "gap_is_direct": false, "least_direct_gap_eV": 1.89, "density_g_per_cm3": 4.55, "volume_Å3_per_atom": 26.52, "magnetic_order": "none", "formation_energy_with_spin_orbit_eV_per_atom": -1.009, "band_gap_with_spin_orbit_eV": 1.7, "least_direct_gap_with_spin_orbit_eV": 1.85, "dimensions_of_bonding": 3, "is_polar": false, "nearest_neighbours_Å": {"Sb–S": 2.41, "Ba–S": 3.12}, "neighbours": {"Ba1": "8 S at 3.12 to 3.38 Å", "Ba2": "9 S at 3.25 to 3.58 Å", "Sb1": "5 S at 2.49 to 2.96 Å", "Sb2": "4 S (2 at 2.46, 1 at 2.48 and 1 at 3.28 Å) [SbS₃ trigonal pyramid; 2 more S at 3.51 to 3.56 Å]", "Sb3": "4 S at 2.43 to 2.83 Å [SbS₄, all to one side, with angles of 84 to 164°; 1 more S at 3.38 Å]", "Sb4": "4 S (3 at 2.41 to 2.56 and 1 at 2.95 Å) [SbS₄, with angles of 85 to 177°; 2 more S at 3.40 to 3.50 Å]", "S1, S6 and S7": "2 Sb at 2.46 to 2.69 Å (97 to 106° apart) and 2 Ba at 3.12 to 3.47 Å", "S2": "3 Sb (1 at 2.49, 1 at 2.72 and 1 at 2.95 Å) and 2 Ba at 3.20 and 3.58 Å", "S3": "3 Sb (1 at 2.41, 1 at 2.83 and 1 at 2.96 Å)", "S4 and S5": "1 Sb at 2.43 to 2.46 Å and 4 Ba at 3.21 to 3.34 Å", "S8": "3 Sb (1 at 2.50, 1 at 2.56 and 1 at 3.28 Å, the nearest two 94° apart) and 1 Ba at 3.36 Å"}, "shortest_distances_of_other_pairs_Å": {"Sb–Sb": 3.68}, "lowest_mixture_of_other_formulas": [{"formula": "Ba8Sb6S17", "space_group": "P2/c", "share_of_atoms": 0.554, "formation_energy_eV_per_atom": -1.506, "structure_is_from": "the Materials Project"}, {"formula": "Sb2S3", "space_group": "Pnma", "share_of_atoms": 0.446, "formation_energy_eV_per_atom": -0.319, "structure_is_from": "the Materials Project"}], "energy_above_that_mixture_meV_per_atom": -39}, "measured": ["Measured at an unlisted temperature: a = 8.985 Å, b = 8.203 Å, c = 20.602 Å and β = 101.36° (Cordier et al., Journal of Solid State Chemistry 54, 84, 1984; COD 1536099). The relaxed volume is 0.2% smaller. In the measured cell, the relaxed fractional coordinates put every atom within 0.05 Å of its measured place.", "Measured: volume 26.58 Å³/atom (diffraction)."], "structure": {"cell": {"a": 8.977, "b": 8.211, "c": 20.525, "beta": 100.95}, "sites": [["Ba", "4e", 0.0183, 0.0529, 0.2981], ["Ba", "4e", 0.4778, 0.5428, 0.1912], ["Sb", "4e", 0.0757, 0.7031, 0.9693], ["Sb", "4e", 0.1991, 0.5237, 0.6241], ["Sb", "4e", 0.3464, 0.0023, 0.886], ["Sb", "4e", 0.3546, 0.1553, 0.504], ["S", "4e", 0.0037, 0.1633, 0.1517], ["S", "4e", 0.1302, 0.0052, 0.5739], ["S", "4e", 0.156, 0.1525, 0.9634], ["S", "4e", 0.2438, 0.6756, 0.7291], ["S", "4e", 0.2686, 0.1548, 0.7839], ["S", "4e", 0.278, 0.5559, 0.9152], ["S", "4e", 0.4227, 0.1543, 0.1536], ["S", "4e", 0.4626, 0.7066, 0.5604]], "relaxed_in": "r²SCAN+rVV10", "before_relaxation": {"source": "a measured one from the Crystallography Open Database", "space_group": "P2_1/c", "cell": {"a": 8.985, "b": 8.203, "c": 20.602, "beta": 101.36}, "sites": [["Ba", "4e", 0.0202, 0.0571, 0.2992], ["Ba", "4e", 0.4763, 0.5437, 0.1907], ["Sb", "4e", 0.0763, 0.7028, 0.9696], ["Sb", "4e", 0.1977, 0.5219, 0.6247], ["Sb", "4e", 0.3473, 0, 0.8852], ["Sb", "4e", 0.3549, 0.1579, 0.5026], ["S", "4e", 0.0035, 0.1647, 0.152], ["S", "4e", 0.1293, 0.0055, 0.5742], ["S", "4e", 0.1546, 0.153, 0.9611], ["S", "4e", 0.2429, 0.674, 0.7291], ["S", "4e", 0.2689, 0.1529, 0.7837], ["S", "4e", 0.2798, 0.558, 0.9159], ["S", "4e", 0.4214, 0.1549, 0.1541], ["S", "4e", 0.462, 0.7048, 0.5605]]}}, "notes_on_the_results": {"notes": ["DFT reaches this structure both by itself and after a learned potential has taken the relaxation's first steps. No distortion of lower symmetry was looked for, except any that an order of spins or orbitals brings, so the crystal may be unstable against one.", "Through its 8 S, Ba1 shares faces with 4 Ba and 1 Sb, an edge with 1 Sb, and corners with 4 Ba and 8 Sb. Through its 9 S, Ba2 shares faces with 4 Ba, edges with 5 Sb, and corners with 4 Ba and 6 Sb. Through its 4 to 5 S, each Sb shares a face with 0 to 1 Ba, edges with 0 to 3 Ba and 1 to 3 Sb, and corners with 3 to 5 Ba and 1 to 2 Sb (Sb–S–Sb 97 to 173°).", "The relaxed crystal is itself among the listed phases, one from the Materials Project, and the Materials Project or the COD lists a sample in its space group.", "No moments survive from a start with parallel spins.", "The band gap is indirect, from the zone-boundary point k = (0.5, 0, 0) to a point near k = (0, 0.37, 0). The least direct gap lies at a point near k = (0.39, 0.1, 0.29). Here k is in the reciprocal axes of the conventional cell."]}, "run_times": {"relaxation_and_ground_state": ["The learned potential PET-MAD, first guess at the structure, which DFT may not use (56 atoms): 16 s on 4 vCPUs (Intel Xeon).", "r²SCAN+rVV10 single point, 4 runs (56 atoms): from 15 s (9 k-points) to 30 s (32 k-points) on 16 vCPUs (AMD EPYC), summing to 1.7 min.", "r²SCAN+rVV10 relaxation, 2 runs (56 atoms, 9 k-points): 38 s (5 steps) and 46 s (10 steps) on 16 vCPUs (AMD EPYC).", "r²SCAN+rVV10 single point with band energies, 3 runs (56 atoms, 9 k-points): from 42 s (bands at 41 k-points) to 68 s (bands at 45 k-points) on 16 vCPUs (AMD EPYC), summing to 2.5 min.", "r²SCAN+rVV10+SOC single point with band energies (56 atoms, 9 k-points, bands at 15 k-points): 1.7 min on 16 vCPUs (AMD EPYC).", "Together these used 2.0 vCPU-hours."]}}